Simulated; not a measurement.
{"material": "amorphous SiO₂/largely crystalline HfO₂ with an oxide layer of 50% Al and 50% Ra", "family": "dipole layers between amorphous silica and largely crystalline hafnia", "design": {"dopant": "Ra", "codopant": "Al", "share": 50}, "added_cations_1e14_per_cm2": {"Al": 3.63, "Ra": 3.63}, "method": "Learned potentials made this structure. NEP89 quenched the two films, and PET-MAD relaxed them, and then, with every mass set to 25 u, melted the middle of the stack at 5000 K, held it at 3200 K for 4.5 ps, cooled it to 1400 K in 9 ps and then to 100 K, and relaxed it. r²SCAN at 500 eV (PAW, Γ point, dipole correction) then relaxed it for up to 12 steps, towards 0.12 eV/Å. Atoms tagged 0 stayed where the potentials put them, and those tagged 2 moved as one body. The undoped stacks' and crystalline oxides' values were calculated beforehand in the DFT code, with the same PAW files. A threshold shift is the vacuum step of a blank, which is the same stack with a layer of HfO₂, less this stack's.", "check_against_measurements": "This method missed its check: for six elements, differences between mean shifts were 0.32 V off, where 0.25 was allowed and predicting no change gives 0.44. That supports a large change's direction, and not its size. The other quantities are unchecked. Measured with Al alone, in other stacks: +40 mV for each 10¹⁴/cm² (Suarez-Segovia et al., IEEE Electron Device Letters), and +0.12 V for 0.56 nm of its oxide (Zheng et al., IEEE Transactions on Electron Devices, 2022). No measured shift was compared for Ra.", "limits": "There is no silicon channel, gate metal or fixed charge, and the layer was put at the interface by hand. The potentials have no explicit long-range electrostatics. PET-MAD's energies favour large dipoles more than r²SCAN's do, so it probably exaggerates differences between layers. The slab's free faces can set its gap. The melt's height is fixed by an assumed volume for each oxide, which the added thickness mostly repeats.", "note": "This is one small glass. Its step scatters from glass to glass by 0.6 to 1.2 V, depending on the layer, so only the mean of many is a prediction. A state's shares are as the DFT code divides it among the atoms, and another division would give other shares.", "zero_of_the_shifts": "The blank only adds HfO₂ to HfO₂, which should shift nothing, yet its vacuum step lies 0.26 ± 0.05 V from that of the stack with no layer, for an unknown cause. So the zero of these shifts is unsure by about that much, and those from the blank were mostly more negative than the measured ones.", "threshold_shift_of_all_cells_V": {"mean": -0.494, "standard_error": 0.077, "cells": 127, "mean_from_the_stack_with_no_layer": -0.227}, "left_out_of_the_mean_because": "the gap was under 0.2 eV", "r2SCAN": {"vacuum_step_hafnia_less_silica_eV": -3.333, "slab_gap_eV": 0.04, "highest_filled_state_shares": {"O": 0.95, "Si": 0.05, "Hf": 0.0, "Al": 0.0, "Ra": 0.0}, "lowest_empty_state_shares": {"O": 0.54, "Si": 0.01, "Hf": 0.33, "Al": 0.01, "Ra": 0.1}, "threshold_shift_V": 1.427, "largest_force_left_eV_per_angstrom": 0.3, "dopants": {"Al": {"effective_coordination_number": 4.09, "oxygen_bond_angstrom": 1.806, "share_of_its_oxygens_on_Si": 0.92, "share_of_its_oxygens_on_Hf": 0.0}, "Ra": {"effective_coordination_number": 6.03, "oxygen_bond_angstrom": 2.873, "share_of_its_oxygens_on_Si": 0.68, "share_of_its_oxygens_on_Hf": 0.41}}, "Si_O_Si_bridges": 39, "oxygens_on_one_Si": 18, "O_O_bonds": 0}, "structure_from_the_learned_potentials": {"cell_angstrom": [10.5, 10.5, 29.0], "elements": "O O O O O Si O Si O O O O Si O Si O Si O Si O O O O Si O Si Si Si O Si O O O Si O Si Si O Si Si O O Si O O Si O Si O O O O O O O Si Si O O O O Si O O O O O O Si O O Si O Hf O O O O Hf Hf O O Hf O O Hf O O Hf O Hf O O O O O Hf O Hf O O O O O O O Hf O O O Hf Hf Hf O O Hf O Hf Hf O O O Hf Hf Hf O O O O O O Hf Hf Hf O O Hf O O O O O O Hf Al Ra O O Ra Ra O O O O Al O O Al O Al Ra O", "tags": "000101110101011001100000000101101110000000101101110011000101111110111101122221211211221121212222121122221221211221121212221111222112111211111212111111111111111111", "positions_angstrom": [[1.98, 3.914, 7.794], [7.871, 2.614, 7.912], [5.545, 5.747, 6.416], [3.199, 7.515, 12.528], [4.013, 0.08, 5.836], [2.489, 2.647, 13.117], [7.509, 4.361, 12.292], [1.736, 4.742, 11.329], [9.98, 6.447, 5.034], [7.266, 6.922, 14.413], [4.756, 4.007, 8.184], [4.028, 2.263, 12.697], [0.583, 4.335, 8.524], [4.848, 0.67, 9.998], [2.556, 0.524, 15.046], [0.914, 9.46, 8.774], [7.845, 2.907, 6.297], [1.703, 3.174, 11.808], [1.344, 9.541, 10.298], [8.814, 4.104, 5.776], [8.344, 1.584, 5.462], [6.611, 7.559, 8.093], [1.002, 4.284, 5.38], [5.262, 9.753, 6.452], [1.362, 9.98, 6.26], [8.335, 0.04, 5.984], [10.143, 5.045, 5.875], [9.568, 0.629, 11.404], [5.351, 8.254, 5.829], [6.198, 7.59, 9.677], [9.013, 6.451, 11.612], [2.798, 0.661, 8.088], [1.118, 5.629, 12.508], [5.96, 0.036, 10.977], [9.203, 1.748, 12.588], [9.176, 7.733, 5.673], [5.084, 4.227, 6.614], [10.095, 8.07, 6.969], [2.203, 3.553, 6.206], [0.196, 9.522, 7.325], [6.27, 3.27, 6.046], [4.989, 9.603, 8.039], [5.055, 1.219, 13.388], [9.394, 0.018, 7.239], [0.662, 0.296, 11.095], [8.076, 5.316, 10.946], [2.123, 1.965, 5.901], [4.141, 6.508, 11.592], [2.29, 9.457, 15.098], [6.972, 6.26, 10.258], [6.756, 10.362, 6.323], [8.835, 9.25, 5.055], [5.274, 10.315, 12.538], [8.952, 9.661, 11.794], [10.26, 2.956, 8.696], [2.582, 0.539, 6.488], [6.294, 7.138, 6.546], [0.822, 8.174, 11.079], [7.734, 7.048, 5.865], [4.7, 7.261, 10.267], [8.973, 1.282, 10.031], [7.16, 5.982, 15.763], [5.276, 6.102, 12.701], [3.284, 5.222, 11.14], [2.959, 9.568, 10.15], [10.331, 5.324, 7.477], [8.455, 4.016, 10.081], [0.888, 4.971, 9.975], [8.8, 2.658, 9.203], [6.847, 1.329, 11.291], [3.7, 4.014, 5.798], [3.87, 10.363, 9.014], [0.28, 5.19, 18.242], [1.902, 7.353, 22.438], [5.399, 0.67, 23.966], [0.151, 0.983, 22.139], [5.398, 3.477, 23.904], [1.924, 4.904, 20.144], [8.902, 2.103, 22.433], [5.43, 1.02, 18.74], [8.991, 7.629, 20.266], [1.899, 0.67, 23.961], [3.658, 3.758, 19.806], [8.887, 10.129, 19.884], [5.403, 8.73, 23.912], [5.402, 7.354, 22.442], [4.239, 0.76, 14.791], [0.076, 7.961, 13.456], [3.652, 10.018, 23.537], [1.926, 10.19, 20.033], [0.153, 10.02, 23.535], [8.73, 4.865, 19.684], [3.651, 0.984, 22.146], [8.902, 5.917, 23.963], [5.396, 5.916, 23.965], [7.155, 8.762, 21.96], [1.929, 1.1, 18.467], [0.151, 6.236, 22.144], [8.886, 1.078, 18.289], [0.153, 2.45, 18.228], [1.9, 5.916, 23.959], [3.651, 6.237, 22.143], [1.898, 3.477, 23.898], [7.15, 6.238, 22.15], [1.895, 7.649, 20.296], [3.644, 3.506, 21.948], [0.148, 4.766, 23.528], [5.606, 4.838, 19.571], [0.151, 8.757, 21.957], [7.07, 2.394, 18.268], [0.156, 3.718, 19.773], [3.647, 4.767, 23.53], [5.4, 2.102, 22.436], [8.933, 2.374, 20.232], [7.017, 10.321, 18.189], [7.152, 10.02, 23.542], [5.391, 2.375, 20.321], [1.9, 2.102, 22.43], [7.185, 8.983, 19.82], [1.904, 8.728, 23.907], [8.9, 3.478, 23.902], [0.146, 3.508, 21.945], [1.901, 6.356, 18.751], [5.247, 6.528, 18.538], [0.161, 9.099, 19.833], [2.051, 1.326, 16.359], [7.149, 3.511, 21.95], [7.151, 0.988, 22.152], [8.903, 8.729, 23.915], [3.566, 7.7, 18.289], [5.743, 6.293, 16.54], [7.149, 4.767, 23.534], [7.197, 3.554, 19.894], [3.636, 9.073, 19.854], [0.221, 7.711, 18.248], [8.906, 0.671, 23.963], [9.076, 6.463, 18.542], [1.935, 2.4, 20.149], [3.526, 5.188, 18.18], [5.424, 10.139, 20.186], [6.406, 2.007, 13.79], [3.66, 8.76, 21.956], [3.812, 2.454, 18.281], [8.902, 7.356, 22.443], [9.645, 8.067, 11.941], [4.404, 3.675, 15.942], [1.835, 1.239, 13.733], [5.325, 7.626, 20.26], [10.101, 9.195, 15.652], [10.299, 3.106, 15.35], [0.243, 10.404, 18.2], [9.077, 1.05, 16.363], [3.744, 10.442, 18.251], [6.5, 9.076, 10.408], [6.722, 5.498, 13.406], [6.832, 4.584, 14.948], [8.5, 5.936, 16.641], [1.456, 7.317, 12.587], [7.175, 7.416, 18.462], [7.542, 2.398, 12.462], [4.681, 8.358, 14.654], [2.434, 3.663, 14.356]]}, "structure_after_r2SCAN": {"cell_angstrom": [10.5, 10.5, 29.0], "elements": "O O O O O Si O Si O O O O Si O Si O Si O Si O O O O Si O Si Si Si O Si O O O Si O Si Si O Si Si O O Si O O Si O Si O O O O O O O Si Si O O O O Si O O O O O O Si O O Si O Hf O O O O Hf Hf O O Hf O O Hf O O Hf O Hf O O O O O Hf O Hf O O O O O O O Hf O O O Hf Hf Hf O O Hf O Hf Hf O O O Hf Hf Hf O O O O O O Hf Hf Hf O O Hf O O O O O O Hf Al Ra O O Ra Ra O O O O Al O O Al O Al Ra O", "tags": "000101110101011001100000000101101110000000101101110011000101111110111101122221211211221121212222121122221221211221121212221111222112111211111212111111111111111111", "positions_angstrom": [[1.98, 3.914, 7.794], [7.871, 2.614, 7.912], [5.545, 5.747, 6.416], [3.243, 7.512, 12.554], [4.013, 0.08, 5.836], [2.769, 2.75, 13.014], [7.383, 4.353, 12.202], [1.854, 4.765, 11.282], [9.98, 6.447, 5.034], [7.508, 7.48, 14.274], [4.756, 4.007, 8.184], [4.24, 2.251, 12.529], [0.583, 4.335, 8.524], [4.86, 0.625, 10.023], [2.816, 0.754, 15.033], [0.914, 9.46, 8.774], [7.845, 2.907, 6.297], [1.868, 3.202, 11.75], [1.338, 9.518, 10.294], [8.814, 4.104, 5.776], [8.344, 1.584, 5.462], [6.611, 7.559, 8.093], [1.002, 4.284, 5.38], [5.262, 9.753, 6.452], [1.362, 9.98, 6.26], [8.335, 0.04, 5.984], [10.143, 5.045, 5.875], [9.591, 0.634, 11.386], [5.351, 8.254, 5.829], [6.256, 7.619, 9.658], [8.689, 6.424, 11.964], [2.798, 0.661, 8.088], [1.14, 5.622, 12.448], [6.038, 0.044, 10.945], [9.26, 1.824, 12.491], [9.176, 7.733, 5.673], [5.084, 4.227, 6.614], [10.095, 8.07, 6.969], [2.203, 3.553, 6.206], [0.196, 9.522, 7.325], [6.27, 3.27, 6.046], [4.989, 9.603, 8.039], [5.245, 1.263, 13.31], [9.394, 0.018, 7.239], [0.684, 0.278, 11.106], [7.995, 5.228, 10.907], [2.123, 1.965, 5.901], [4.276, 6.557, 11.662], [2.441, 9.726, 15.184], [7.106, 6.281, 10.12], [6.756, 10.362, 6.323], [8.835, 9.25, 5.055], [5.45, 10.318, 12.534], [8.985, 9.683, 11.872], [10.26, 2.956, 8.696], [2.582, 0.539, 6.488], [6.294, 7.138, 6.546], [0.766, 8.154, 11.082], [7.734, 7.048, 5.865], [4.801, 7.301, 10.319], [8.998, 1.208, 9.975], [7.664, 6.483, 15.56], [5.526, 6.313, 12.719], [3.408, 5.271, 11.205], [2.952, 9.539, 10.146], [10.331, 5.324, 7.477], [8.522, 3.971, 10.09], [0.954, 4.988, 9.959], [8.814, 2.604, 9.178], [6.888, 1.371, 11.254], [3.7, 4.014, 5.798], [3.869, 10.356, 9.016], [0.762, 5.668, 18.072], [2.399, 7.838, 22.26], [5.896, 1.155, 23.788], [0.648, 1.468, 21.961], [5.895, 3.962, 23.725], [2.404, 5.37, 19.961], [9.399, 2.588, 22.255], [5.906, 1.479, 18.58], [9.479, 8.078, 20.102], [2.396, 1.155, 23.783], [4.146, 4.217, 19.588], [9.362, 10.582, 19.747], [5.9, 9.215, 23.734], [5.899, 7.839, 22.264], [4.471, 0.857, 14.727], [0.156, 7.918, 13.493], [4.149, 10.503, 23.359], [2.406, 10.633, 19.868], [0.65, 10.505, 23.357], [9.188, 5.32, 19.438], [4.148, 1.469, 21.967], [9.399, 6.402, 23.785], [5.894, 6.401, 23.787], [7.652, 9.247, 21.782], [2.382, 1.551, 18.304], [0.648, 6.721, 21.965], [9.37, 1.55, 18.129], [0.624, 2.925, 18.074], [2.397, 6.401, 23.781], [4.148, 6.722, 21.965], [2.395, 3.962, 23.72], [7.648, 6.723, 21.972], [2.4, 8.102, 20.122], [4.142, 3.991, 21.77], [0.646, 5.251, 23.35], [6.077, 5.302, 19.462], [0.648, 9.242, 21.779], [7.536, 2.873, 18.097], [0.631, 4.201, 19.579], [4.144, 5.252, 23.351], [5.897, 2.587, 22.258], [9.412, 2.856, 20.089], [7.505, 10.784, 18.054], [7.65, 10.505, 23.363], [5.881, 2.824, 20.16], [2.397, 2.587, 22.252], [7.659, 9.446, 19.647], [2.401, 9.213, 23.729], [9.397, 3.963, 23.724], [0.643, 3.993, 21.767], [2.396, 6.813, 18.563], [5.731, 6.949, 18.365], [0.64, 9.557, 19.643], [2.482, 1.72, 16.273], [7.646, 3.996, 21.772], [7.648, 1.472, 21.974], [9.4, 9.214, 23.737], [4.083, 8.155, 18.095], [6.272, 6.556, 16.434], [7.646, 5.252, 23.356], [7.669, 4.024, 19.71], [4.126, 9.52, 19.662], [0.695, 8.187, 18.078], [9.403, 1.156, 23.784], [9.566, 6.944, 18.338], [2.423, 2.87, 19.986], [4.018, 5.642, 18.025], [5.909, 10.6, 20.033], [6.552, 2.099, 13.768], [4.157, 9.245, 21.778], [4.321, 2.913, 18.09], [9.399, 7.841, 22.265], [9.617, 8.071, 12.078], [5.033, 3.93, 15.582], [2.051, 1.432, 13.732], [5.807, 8.081, 20.101], [10.292, 9.549, 15.495], [10.69, 3.55, 15.074], [0.687, 10.876, 18.064], [9.478, 1.523, 16.231], [4.224, 10.902, 18.125], [6.615, 9.097, 10.377], [7.216, 5.977, 13.183], [7.577, 5.074, 14.734], [9.026, 6.643, 16.402], [1.5, 7.309, 12.547], [7.643, 7.889, 18.311], [7.603, 2.489, 12.381], [4.794, 8.474, 14.574], [2.866, 3.854, 14.164]]}, "run_times": ["melt and quench of 2 cells with the learned potential PET-MAD, 64 runs (162 atoms): 1,942 to 4,843 s each on 4 vCPUs (AMD EPYC, Intel Xeon).", "r²SCAN relaxation, 128 runs (162 atoms): 213 to 3,487 s each on 16 vCPUs (AMD EPYC, Intel Xeon).", "HSE06 single point, 4 runs (162 atoms): 489 to 642 s each on 16 vCPUs (AMD EPYC)."]}